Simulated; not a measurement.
{"formula": "Cd2As3I", "space_group": "C2/c", "property": "lattice thermal conductivity", "of": {"temperature_K": 300}, "method": {"name": "the phonons' Boltzmann equation with three-phonon, four-phonon and isotope scattering, and wave-like tunnelling between branches, on forces from r²SCAN+rVV10", "program": "The DFT code, phono3py 4.13 and FourPhonon 1.3, with our own scripts for the force constants", "known_error": "In our test of r²SCAN near 300 K on 44 crystals that are bonded in three dimensions, it lay typically 13% above single crystals' measured values and 50% above polycrystals', and one in ten was off by a factor of 2."}, "notes": ["The conductivity is a mean over directions, for the perfect lattice as it is at 0 K, whether or not that survives to this temperature.", "The force constants were fitted to the forces in 118 randomly displaced supercells, with Born charges found by perturbation theory with r²SCAN.", "The strongest bonds set the cubic forces' share, which says little of a loosely held atom.", "The carriers' medians are weighted by the heat that each mode carries, and that of the free path needn't be the product of the other two. These medians follow whichever modes still carry the heat, so more scattering can raise them.", "Branches are counted from the lowest at each wavevector.", "The phonons' mesh has 686 wavevectors, and a listed mode's share of the heat is that of all its equivalent wavevectors together. The modes nearest Γ also stand for the longer waves that the mesh misses, so their shares, and those of the lowest frequencies, depend on the mesh. The four-phonon rates are sampled at random, so the lifetime and share of a mode that is scattered mostly that way can be far off.", "Tunnelling between branches is in the conductivity, and is left out of the shares of the heat and of the medians.", "An element's sites are numbered in the order in which the structure lists them.", "Wavevectors q are in the reciprocal axes of the conventional cell.", "The values leave out spin–orbit coupling.", "The remaining notes are on the crystal's structure and ground state.", "The gap in r²SCAN+rVV10 is typically 20 to 30% too narrow, by our tests."], "values": {"conductivity_W_per_m_K": 1.6, "conductivity_by_axis_W_per_m_K": {"a": 1.7, "b": 1.6, "c": 1.6}, "principal_conductivities_W_per_m_K": [1.3, 1.6, 1.9], "isotopically_pure_conductivity_W_per_m_K": 1.6, "conductivity_in_100_nm_grains_W_per_m_K": 1.0, "conductivity_by_axis_within_one_100_nm_grain_W_per_m_K": {"a": 1.1, "b": 1.1, "c": 0.93}, "frequency_below_which_heat_is_carried_in_100_nm_grains_cm-1": {"50%": 33, "90%": 131}, "percent_of_heat_by_the_lowest_three_branches_in_100_nm_grains": 60, "lattice_thermal_diffusivity_mm2_per_s": 1.1, "isochoric_heat_capacity_MJ_per_m3_K": 1.49, "heat_carriers": {"median_free_path_nm": 49, "median_speed_km_per_s": 1.7, "median_lifetime_ps": 30, "percent_of_heat_capacity_that_carries_half_the_heat": 0.5}, "frequency_below_which_heat_is_carried_cm-1": {"50%": 26, "90%": 92}, "percent_of_heat_by_frequency_cm-1": {"0 to 20": 31, "20 to 40": 44, "40 to 60": 6, "60 to 80": 6, "80 to 100": 3, "100 to 120": 2, "120 to 140": 1, "140 to 160": 2, "over 160": 4}, "percent_of_heat_by_branch": {"1": 32, "2": 24, "3": 19, "4": 3, "5": 1, "6": 1, "7 to 36": 21}, "modes_that_carry_the_most_heat": [{"branch": 3, "at": "q = (0, 0, 1/7)", "equivalent_wavevectors": 2, "frequency_cm-1": 20, "speed_km_per_s": 3.2, "lifetime_ps": 77, "percent_of_heat": 4.0}, {"branch": 3, "at": "q = (0, 1/7, 0)", "equivalent_wavevectors": 2, "frequency_cm-1": 18, "speed_km_per_s": 3.5, "lifetime_ps": 56, "percent_of_heat": 2.6}, {"branch": 3, "at": "q = (1/7, 0, 0)", "equivalent_wavevectors": 2, "frequency_cm-1": 20, "speed_km_per_s": 3.5, "lifetime_ps": 44, "percent_of_heat": 2.6}, {"branch": 1, "at": "q = (1/7, 1/7, −1/7)", "equivalent_wavevectors": 4, "frequency_cm-1": 16, "speed_km_per_s": 1.9, "lifetime_ps": 96, "percent_of_heat": 2.5}, {"branch": 1, "at": "q = (1/7, 1/7, 0)", "equivalent_wavevectors": 4, "frequency_cm-1": 13, "speed_km_per_s": 1.6, "lifetime_ps": 120, "percent_of_heat": 2.5}, {"branch": 3, "at": "q = (0, 1/7, 1/7)", "equivalent_wavevectors": 4, "frequency_cm-1": 26, "speed_km_per_s": 3.2, "lifetime_ps": 30, "percent_of_heat": 2.4}, {"branch": 2, "at": "q = (0, 0, 1/7)", "equivalent_wavevectors": 2, "frequency_cm-1": 12, "speed_km_per_s": 1.9, "lifetime_ps": 120, "percent_of_heat": 2.3}, {"branch": 1, "at": "q = (1/7, 0, 0)", "equivalent_wavevectors": 2, "frequency_cm-1": 10, "speed_km_per_s": 1.8, "lifetime_ps": 150, "percent_of_heat": 2.3}], "heat_capacity_weighted_anharmonic_linewidth_percent_of_frequency": 2.2, "cubic_forces_at_classical_thermal_displacements_percent_of_harmonic": 17, "four_phonon_percent_of_heat_carrying_phonons_scattering": 17, "tunnelling_percent_of_conductivity": 6}, "structure": {"cell": {"a": 8.469, "b": 9.619, "c": 7.98, "beta": 100.77}, "sites": [["Cd", "8f", 0.2452, 0.1444, 0.2917], ["As", "4e", 0, 0.7903, 0.25], ["As", "8f", 0.1242, 0.0476, 0.9703], ["I", "4e", 0, 0.3733, 0.25]], "relaxed_in": "r²SCAN+rVV10", "starting_structure": "a measured one from the Crystallography Open Database"}, "ground_state": {"method": "r²SCAN+rVV10", "program": "dft", "energy_above_hull_meV_per_atom": 0, "magnetic_order": "none"}, "notes_on_the_results": {"notes": ["The direction of the lowest principal value lies 33° from the normal to a and b.", "The conductivity would be 23% higher without four-phonon scattering, and 1% higher in the relaxation-time approximation.", "Our own correction for the longest sound waves, which phono3py's mesh samples poorly, gives 15% of the conductivity.", "The grains' walls are taken to scatter every phonon. The conductivity in grains includes 0.10 W/(m K) of tunnelling, which was calculated again with the walls' scattering added to the modes' widths. The values by axis within one grain include tunnelling.", "Tunnelling isn't calculated again for the mean values without four-phonon scattering and with one isotope of each element, but is held at 0.10 W/(m K).", "By the fitted force constants, the lowest optical mode at Γ is 32 cm⁻¹, with 68% of its kinetic energy on Cd and 28% on I; and the lowest mode of the waves that double the cell, at q = (1/2, 1/2, 0), is 29 cm⁻¹, with 54% of its kinetic energy on Cd, 28% on As (23% on As2) and 19% on I. Under 40 cm⁻¹ the fit can be off by tens of cm⁻¹, and can hide a weak instability. A mode can be low because its atoms are heavy, so these shares needn't show which atom is held most loosely.", "A separate calculation of its harmonic spectrum, by frozen waves, found no imaginary mode at its own wavevectors."]}, "run_times": {"this_property": ["Drawing of randomly displaced supercells: 1 s on 4 vCPUs (AMD EPYC).", "r²SCAN+rVV10 single point, 122 runs: from 10 s (36 atoms, 6 k-points) to 54 s (60 atoms, 12 k-points) on 16 vCPUs (AMD EPYC), summing to 45 min.", "r²SCAN DFPT permittivity and Born charges with their ground state (12 atoms, 75 k-points, 320-point k-mesh for the density and further k-points of its own for the field's response): 3.0 min on 16 vCPUs (AMD EPYC).", "phono3py and FourPhonon, phonon Boltzmann transport with three-phonon scattering and randomly sampled four-phonon processes, after a fit of force constants to given forces (12 atoms, 686 three-phonon q-points): 8.5 min on 16 vCPUs (AMD EPYC).", "Together these used 15 vCPU-hours."]}}